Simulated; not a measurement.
{"material": "amorphous SiO₂/largely crystalline HfO₂ with an oxide layer of 75% W and 25% Mo", "family": "dipole layers between amorphous silica and largely crystalline hafnia", "design": {"dopant": "W", "codopant": "Mo", "share": 25}, "added_cations_1e14_per_cm2": {"Mo": 1.81, "W": 5.44}, "method": "Learned potentials made this structure. NEP89 quenched the two films, and PET-MAD relaxed them, and then, with every mass set to 25 u, melted the middle of the stack at 5000 K, held it at 3200 K for 4.5 ps, cooled it to 1400 K in 9 ps and then to 100 K, and relaxed it. r²SCAN at 500 eV (PAW, Γ point, dipole correction) then relaxed it for up to 12 steps, towards 0.12 eV/Å. Atoms tagged 0 stayed where the potentials put them, and those tagged 2 moved as one body. The undoped stacks' and crystalline oxides' values were calculated beforehand in the DFT code, with the same PAW files. A threshold shift is the vacuum step of a blank, which is the same stack with a layer of HfO₂, less this stack's.", "check_against_measurements": "This method missed its check: for six elements, differences between mean shifts were 0.32 V off, where 0.25 was allowed and predicting no change gives 0.44. That supports a large change's direction, and not its size. The other quantities are unchecked. No measured shift was compared for Mo. No measured shift was compared for W.", "limits": "There is no silicon channel, gate metal or fixed charge, and the layer was put at the interface by hand. The potentials have no explicit long-range electrostatics. PET-MAD's energies favour large dipoles more than r²SCAN's do, so it probably exaggerates differences between layers. The slab's free faces can set its gap. The melt's height is fixed by an assumed volume for each oxide, which the added thickness mostly repeats.", "note": "This is one small glass. Its step scatters from glass to glass by 0.6 to 1.2 V, depending on the layer, so only the mean of many is a prediction. A state's shares are as the DFT code divides it among the atoms, and another division would give other shares.", "zero_of_the_shifts": "The blank only adds HfO₂ to HfO₂, which should shift nothing, yet its vacuum step lies 0.26 ± 0.05 V from that of the stack with no layer, for an unknown cause. So the zero of these shifts is unsure by about that much, and those from the blank were mostly more negative than the measured ones. This layer's mean shift is negative from the blank and positive from the stack with no layer, so the calculation doesn't show which way it moves a threshold.", "threshold_shift_of_all_cells_V": {"mean": -0.197, "standard_error": 0.074, "cells": 125, "mean_from_the_stack_with_no_layer": 0.069}, "r2SCAN": {"vacuum_step_hafnia_less_silica_eV": -1.587, "slab_gap_eV": 2.216, "highest_filled_state_shares": {"O": 0.96, "Si": 0.0, "Hf": 0.04, "W": 0.0, "Mo": 0.0}, "lowest_empty_state_shares": {"O": 0.36, "Si": 0.0, "Hf": 0.04, "W": 0.0, "Mo": 0.6}, "threshold_shift_V": -0.073, "largest_force_left_eV_per_angstrom": 0.075, "dopants": {"Mo": {"effective_coordination_number": 4.18, "oxygen_bond_angstrom": 1.793, "share_of_its_oxygens_on_Si": 0.0, "share_of_its_oxygens_on_Hf": 0.67}, "W": {"effective_coordination_number": 4.36, "oxygen_bond_angstrom": 1.828, "share_of_its_oxygens_on_Si": 0.08, "share_of_its_oxygens_on_Hf": 0.54}}, "Si_O_Si_bridges": 46, "oxygens_on_one_Si": 4, "O_O_bonds": 0}, "structure_from_the_learned_potentials": {"cell_angstrom": [10.5, 10.5, 31.0], "elements": "O O O O O O Si O O O O Si O Si O O O O O O Si Si O O O Si O O Si Si O O Si O O O Si Si O O O Si O Si O Si O O O O O Si Si Si O O Si Si O Si O Si O Si O O O Si O O O Si O Hf Hf O O Hf O Hf Hf O O Hf O O Hf O O O O O Hf Hf Hf O O O O O O Hf O Hf O O O Hf O Hf O Hf Hf Hf O O Hf O O O O O O Hf O O O O O O O O Hf O O O Hf Hf O O Hf Hf O O W W O O W O O Mo O O O O O W O O O O O O O W W O O O O O O O Mo O", "tags": "01110010100100101010101110010100001011001011010001100111001001001101110112221122112222222111111122212222122211122111112121111222112112212122211111111111111111111111111111111111", "positions_angstrom": [[5.513, 0.102, 5.64], [9.587, 0.644, 9.902], [0.13, 6.491, 12.46], [6.289, 6.979, 10.322], [1.048, 9.253, 6.404], [4.401, 6.578, 8.529], [4.373, 3.494, 9.791], [0.268, 1.223, 5.599], [6.048, 0.351, 12.506], [9.171, 1.807, 7.586], [7.974, 6.078, 5.471], [6.348, 1.344, 11.228], [6.774, 4.021, 6.45], [9.333, 6.546, 8.213], [7.882, 1.922, 11.451], [2.059, 8.61, 8.718], [8.553, 10.078, 12.29], [5.366, 3.629, 8.531], [9.53, 6.697, 9.799], [2.837, 3.448, 9.091], [5.121, 7.684, 9.46], [8.251, 4.642, 6.25], [4.256, 4.798, 10.734], [8.282, 5.805, 11.739], [4.105, 3.787, 13.118], [6.03, 10.327, 8.655], [4.247, 4.987, 6.487], [6.513, 0.211, 10.093], [10.263, 1.562, 8.738], [2.489, 8.982, 10.246], [8.074, 7.434, 7.658], [4.642, 2.486, 6.232], [9.298, 1.867, 5.965], [9.106, 3.44, 5.528], [0.095, 1.113, 12.183], [2.879, 0.58, 6.14], [7.122, 9.66, 12.94], [1.642, 7.077, 12.585], [4.71, 0.629, 8.114], [7.489, 8.835, 5.544], [10.025, 1.612, 15.293], [4.408, 0.924, 6.524], [1.57, 7.827, 14.042], [1.704, 1.118, 11.844], [7.22, 0.104, 7.601], [4.249, 5.167, 12.314], [5.75, 8.758, 8.417], [9.016, 5.047, 7.639], [2.831, 7.26, 6.583], [1.946, 2.642, 11.306], [2.167, 0.022, 10.698], [1.318, 0.357, 6.52], [1.547, 7.996, 7.31], [1.462, 3.58, 10.082], [2.947, 6.121, 12.565], [0.637, 4.882, 10.681], [7.268, 7.373, 6.225], [4.265, 6.544, 6.907], [6.954, 8.112, 12.535], [5.257, 3.793, 6.918], [1.049, 0.831, 8.057], [6.864, 6.654, 11.812], [5.643, 7.14, 6.264], [7.098, 10.354, 5.989], [5.141, 2.345, 10.768], [4.063, 8.538, 10.375], [0.276, 7.023, 7.593], [9.161, 0.845, 11.466], [5.688, 5.86, 12.616], [0.229, 2.976, 9.264], [8.124, 0.929, 5.327], [9.862, 5.887, 11.165], [2.148, 4.949, 22.062], [0.402, 1.881, 25.242], [0.402, 7.136, 25.24], [5.655, 3.034, 25.664], [9.165, 7.162, 21.274], [3.189, 10.371, 18.1], [9.156, 8.285, 25.665], [9.153, 9.72, 24.136], [0.483, 1.319, 21.614], [9.556, 1.385, 17.907], [2.147, 8.283, 25.666], [7.402, 7.137, 25.245], [7.402, 0.631, 23.656], [3.901, 0.631, 23.654], [2.152, 4.47, 24.143], [5.653, 8.285, 25.673], [9.153, 5.843, 25.614], [5.705, 1.814, 21.208], [3.241, 1.47, 19.366], [5.731, 4.579, 22.065], [3.618, 2.324, 14.263], [3.737, 0.828, 21.389], [7.613, 0.957, 21.593], [9.039, 9.838, 22.044], [7.406, 3.358, 23.849], [3.902, 5.882, 23.658], [0.405, 5.874, 23.661], [4.206, 9.816, 19.959], [0.404, 3.348, 23.851], [3.902, 7.133, 25.245], [5.649, 0.593, 25.61], [2.151, 9.718, 24.135], [2.865, 9.216, 16.236], [0.402, 8.598, 23.842], [2.155, 5.841, 25.615], [5.654, 4.474, 24.139], [2.834, 3.767, 17.655], [2.201, 7.047, 18.954], [1.896, 2.95, 15.062], [5.652, 9.722, 24.141], [9.156, 4.472, 24.142], [5.972, 3.523, 19.984], [5.755, 9.811, 21.945], [9.162, 1.995, 22.027], [10.275, 8.81, 20.777], [6.528, 8.219, 19.54], [2.15, 3.03, 25.672], [3.814, 7.256, 20.362], [3.903, 3.356, 23.854], [7.778, 9.851, 17.075], [9.534, 5.054, 19.524], [4.044, 5.645, 21.608], [2.314, 2.28, 21.524], [9.151, 0.591, 25.609], [3.903, 8.605, 23.856], [0.402, 0.624, 23.657], [9.092, 4.721, 22.057], [10.482, 0.202, 20.055], [7.401, 5.884, 23.661], [2.069, 10.2, 21.949], [7.552, 5.983, 21.55], [9.153, 3.033, 25.668], [5.65, 5.843, 25.613], [1.19, 7.42, 20.851], [7.403, 1.887, 25.238], [0.299, 5.647, 21.334], [7.401, 8.605, 23.854], [2.151, 0.588, 25.607], [3.901, 1.883, 25.239], [2.31, 3.323, 19.588], [0.196, 3.568, 17.388], [7.99, 2.728, 19.825], [6.185, 0.143, 15.974], [6.631, 3.741, 16.353], [6.828, 5.295, 19.888], [5.126, 10.096, 17.33], [1.424, 8.275, 15.833], [7.713, 0.105, 19.694], [1.23, 6.988, 17.076], [5.32, 8.481, 20.669], [7.27, 3.754, 14.76], [9.618, 8.665, 18.85], [4.843, 0.79, 14.976], [1.795, 1.022, 17.077], [5.699, 3.212, 18.11], [8.882, 10.283, 18.404], [8.173, 3.916, 17.4], [5.73, 7.134, 21.899], [2.005, 9.018, 18.789], [3.066, 5.561, 15.426], [4.719, 3.311, 15.773], [6.978, 9.671, 14.578], [3.784, 6.311, 17.938], [3.931, 4.924, 16.75], [9.333, 3.467, 18.833], [1.523, 5.252, 19.617], [0.075, 9.307, 16.054], [1.707, 8.102, 11.348], [6.927, 1.691, 16.329], [0.31, 2.825, 19.96], [4.024, 4.184, 20.202], [5.827, 5.4, 16.501], [0.746, 2.237, 16.261], [2.625, 0.982, 13.146]]}, "structure_after_r2SCAN": {"cell_angstrom": [10.5, 10.5, 31.0], "elements": "O O O O O O Si O O O O Si O Si O O O O O O Si Si O O O Si O O Si Si O O Si O O O Si Si O O O Si O Si O Si O O O O O Si Si Si O O Si Si O Si O Si O Si O O O Si O O O Si O Hf Hf O O Hf O Hf Hf O O Hf O O Hf O O O O O Hf Hf Hf O O O O O O Hf O Hf O O O Hf O Hf O Hf Hf Hf O O Hf O O O O O O Hf O O O O O O O O Hf O O O Hf Hf O O Hf Hf O O W W O O W O O Mo O O O O O W O O O O O O O W W O O O O O O O Mo O", "tags": "01110010100100101010101110010100001011001011010001100111001001001101110112221122112222222111111122212222122211122111112121111222112112212122211111111111111111111111111111111111", "positions_angstrom": [[5.513, 0.102, 5.64], [9.602, 0.643, 9.908], [0.166, 6.508, 12.468], [6.296, 7.008, 10.344], [1.048, 9.253, 6.404], [4.401, 6.578, 8.529], [4.379, 3.483, 9.791], [0.268, 1.223, 5.599], [6.083, 0.368, 12.523], [9.171, 1.807, 7.586], [7.974, 6.078, 5.471], [6.371, 1.342, 11.226], [6.774, 4.021, 6.45], [9.333, 6.546, 8.213], [7.906, 1.921, 11.448], [2.059, 8.61, 8.718], [8.582, 10.084, 12.3], [5.366, 3.629, 8.531], [9.539, 6.692, 9.8], [2.837, 3.448, 9.091], [5.126, 7.686, 9.46], [8.251, 4.642, 6.25], [4.291, 4.79, 10.727], [8.3, 5.846, 11.762], [4.169, 3.764, 13.104], [6.03, 10.327, 8.655], [4.247, 4.987, 6.487], [6.514, 0.199, 10.098], [10.263, 1.562, 8.738], [2.502, 8.986, 10.242], [8.074, 7.434, 7.658], [4.642, 2.486, 6.232], [9.298, 1.867, 5.965], [9.106, 3.44, 5.528], [0.126, 1.116, 12.19], [2.879, 0.58, 6.14], [7.16, 9.688, 12.982], [1.69, 7.067, 12.578], [4.71, 0.629, 8.114], [7.489, 8.835, 5.544], [10.056, 1.782, 15.475], [4.408, 0.924, 6.524], [1.718, 7.804, 14.04], [1.737, 1.128, 11.853], [7.22, 0.104, 7.601], [4.285, 5.152, 12.307], [5.75, 8.758, 8.417], [9.016, 5.047, 7.639], [2.831, 7.26, 6.583], [1.962, 2.648, 11.303], [2.185, 0.022, 10.712], [1.318, 0.357, 6.52], [1.547, 7.996, 7.31], [1.463, 3.581, 10.082], [2.964, 6.076, 12.55], [0.628, 4.875, 10.696], [7.268, 7.373, 6.225], [4.265, 6.544, 6.907], [6.955, 8.139, 12.584], [5.257, 3.793, 6.918], [1.049, 0.831, 8.057], [6.876, 6.689, 11.834], [5.643, 7.14, 6.264], [7.098, 10.354, 5.989], [5.161, 2.338, 10.763], [4.074, 8.548, 10.371], [0.276, 7.023, 7.593], [9.191, 0.848, 11.473], [5.707, 5.871, 12.624], [0.228, 2.972, 9.275], [8.124, 0.929, 5.327], [9.878, 5.906, 11.179], [2.027, 4.996, 22.112], [0.281, 1.97, 25.303], [0.282, 7.225, 25.301], [5.534, 3.123, 25.725], [9.187, 7.284, 21.378], [3.21, 10.407, 18.145], [9.035, 8.374, 25.726], [9.032, 9.81, 24.197], [0.376, 1.464, 21.707], [9.473, 1.531, 18.108], [2.027, 8.372, 25.727], [7.281, 7.226, 25.306], [7.281, 0.72, 23.717], [3.781, 0.72, 23.714], [2.032, 4.559, 24.204], [5.532, 8.374, 25.734], [9.032, 5.932, 25.675], [5.586, 1.907, 21.24], [3.199, 1.51, 19.42], [5.604, 4.677, 22.114], [3.699, 2.328, 14.276], [3.675, 0.882, 21.416], [7.507, 1.063, 21.666], [8.963, 9.943, 22.108], [7.285, 3.447, 23.91], [3.782, 5.972, 23.719], [0.285, 5.963, 23.722], [4.174, 9.855, 20.002], [0.283, 3.437, 23.912], [3.781, 7.222, 25.306], [5.529, 0.682, 25.671], [2.031, 9.807, 24.196], [2.931, 9.32, 16.248], [0.282, 8.687, 23.903], [2.034, 5.93, 25.676], [5.533, 4.563, 24.2], [2.905, 3.7, 17.706], [2.182, 7.086, 18.975], [2.016, 2.939, 15.146], [5.531, 9.811, 24.202], [9.035, 4.561, 24.203], [5.895, 3.688, 20.05], [5.621, 9.914, 22.034], [9.036, 2.102, 22.115], [10.367, 8.94, 20.96], [6.553, 8.257, 19.735], [2.03, 3.119, 25.732], [3.78, 7.311, 20.404], [3.782, 3.445, 23.915], [7.861, 9.952, 17.174], [9.454, 5.161, 19.53], [3.912, 5.717, 21.671], [2.268, 2.325, 21.574], [9.031, 0.68, 25.67], [3.783, 8.694, 23.917], [0.281, 0.713, 23.718], [8.972, 4.846, 22.106], [10.405, 0.326, 20.149], [7.281, 5.973, 23.722], [1.883, 10.225, 21.969], [7.51, 6.181, 21.637], [9.032, 3.122, 25.73], [5.53, 5.932, 25.674], [1.176, 7.431, 20.85], [7.282, 1.976, 25.299], [0.207, 5.69, 21.316], [7.281, 8.694, 23.915], [2.03, 0.678, 25.668], [3.781, 1.972, 25.3], [2.228, 3.366, 19.635], [0.306, 3.615, 17.597], [7.875, 2.849, 19.895], [6.266, 0.193, 16.049], [6.72, 3.832, 16.198], [6.791, 5.428, 20.01], [5.186, 10.176, 17.402], [1.524, 8.33, 15.806], [7.608, 0.19, 19.783], [1.339, 7.04, 17.047], [5.265, 8.538, 20.777], [7.544, 3.944, 14.715], [9.632, 8.775, 19.038], [4.921, 0.798, 15.025], [1.731, 1.022, 17.202], [5.548, 3.673, 18.126], [8.877, 10.383, 18.586], [8.196, 3.938, 17.424], [5.619, 7.243, 22.051], [2.016, 9.063, 18.809], [3.327, 5.393, 15.549], [4.938, 3.272, 15.711], [7.082, 9.761, 14.624], [3.836, 6.311, 18.049], [4.119, 4.88, 16.982], [9.253, 3.538, 18.892], [1.485, 5.305, 19.608], [0.147, 9.328, 15.957], [1.736, 8.091, 11.343], [6.946, 1.784, 16.4], [0.213, 3.0, 20.167], [3.913, 4.262, 20.268], [5.975, 5.485, 16.401], [0.845, 2.346, 16.385], [2.674, 1.02, 13.152]]}, "run_times": ["melt and quench of 2 cells with the learned potential PET-MAD, 64 runs (176 atoms): 2,081 to 5,469 s each on 4 vCPUs (AMD EPYC, Intel Xeon).", "r²SCAN relaxation, 127 runs (176 atoms): 154 to 815 s each on 16 vCPUs (AMD EPYC, Intel Xeon).", "HSE06 single point, 4 runs (176 atoms): 682 to 804 s each on 16 vCPUs (AMD EPYC, Intel Xeon)."]}